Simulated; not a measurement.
{"formula": "K2Sn(OH)6", "space_group": "R-3", "property": "Bader charges", "method": {"name": "r²SCAN, with Bader's analysis of the density", "program": "our DFT code", "known_error": "In our tests on over 100 crystals, our DFT code's and VASP's mean charges of an element differed by 0.01 e in the median, and by about 0.3 e at most, in perchlorates, where our DFT code's match a calculation with all the electrons."}, "notes": ["A Bader charge is not an oxidation state: in a salt it's usually smaller, and in an alloy it also counts how the atoms share the space.", "Our own script averages the atoms' charges, and gives any maximum of the density on a bond between two like atoms of a non-metal or metalloid to those atoms.", "The values leave out spin–orbit coupling.", "The remaining notes are on the crystal's structure and ground state.", "The gap in r²SCAN is typically 20 to 30% too narrow, by our tests."], "values": {"mean_charges_e": {"K": 0.87, "Sn": 2.58, "O": -1.31, "H": 0.59}, "mean_basin_volumes_Å3": {"K": 18.6, "Sn": 10.0, "O": 16.2, "H": 1.9}}, "structure": {"cell": {"a": 6.553, "c": 12.604}, "sites": [["K", "6c", 0, 0, 0.2884], ["Sn", "3a", 0, 0, 0], ["O", "18f", 0.04, 0.4611, 0.7598], ["H", "18f", 0.0043, 0.562, 0.8038]], "relaxed_in": "r²SCAN", "starting_structure": "a measured one from the Crystallography Open Database"}, "ground_state": {"method": "r²SCAN", "program": "our DFT code", "energy_above_hull_meV_per_atom": 0, "magnetic_order": "none"}, "run_times": {"this_property": ["Our DFT code, r²SCAN single point with Bader charges (15 atoms, 7×7×7 k-mesh): 15 s on 4 vCPUs (AMD EPYC)."]}}